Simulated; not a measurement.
{"material": "Cu₃Sn with Ni on 6 of 30 Cu sites and Ga on 2 of 10 Sn sites", "family": "alloyed compounds of solder joints and wire bonds", "design": {"compound": "Cu3Sn", "pad_additive": "Ni", "pad_percent": 20, "solder_additive": "Ga", "solder_percent": 20}, "formula": "Cu12Ni3Sn4Ga", "started_from": "a measured structure of the plain compound (Müller and Lidin, Acta Crystallographica B, 2014; Crystallography Open Database 2310774)", "space_group_of_that_start": "Cmcm", "method": "r²SCAN, at 0 K, with the cell and atoms relaxed and without spin–orbit coupling", "check_against_measurements": {"summary": "For plain compounds the change of volume passed its check against diffraction, where differences between two missed by 1.6 percentage points (root mean square, 106 crystals), or 2.1 for those of Fe and Co (19). So did an additive's effect on it in alloys without Fe or Co, missing by 0.8 in 10 series. The heat was compared with calorimetry on 52 crystals, and on 11 additions, whose effects it missed by 3.7 kJ for each mole of atoms, against a bar of 2.5, and the energy above rivals is unchecked.", "properties": {"change of volume": {"bar": "missed, with an error in an additive's effect of 1.01 percentage points in alloys with Fe or Co, the only ones that missed, against a bar of 1 and 1.7 for predicting no change", "least_change_taken_as_resolved": "2.2 percentage points"}, "heat of reaction": {"bar": "missed, with an error in a change of 11 kJ for each mole of atoms, against a bar of 8 and 27 for predicting no change", "least_change_taken_as_resolved": "11.1 kJ/mol of atoms"}}}, "warnings": "The compound is in the lowest of the ordered structures that were tried, which isn't always the one that is known, and it may form only when hot or under pressure. Most measured compounds of Cu, Ni, Fe and Co give out more heat than is calculated, so a positive heat needn't mean that one doesn't form. The rivals are the elements and a list of binary compounds, calculated in the same way, with no solid solutions or ternary compounds. Phonons aren't tested.", "volume_change_on_forming_from_the_solid_elements_percent": -10.59, "heat_of_formation_kJ_per_mole_of_atoms": -5.38, "energy_above_its_rivals_kJ_per_mole_of_atoms": 5.03, "rivals_lowest_mixture_by_shares_of_the_atoms": {"Cu": 0.517, "CuSn": 0.167, "Ni2Ga3": 0.083, "NiSn": 0.233}, "largest_move_of_an_atom_on_relaxing_angstrom": 0.32, "largest_strain_of_the_cells_shape_percent": 0.6, "passes_the_test_of_stability": true, "test_of_stability": "On relaxing, no atom moves by over 0.6 Å and the cell's shape strains by at most 12%. The crystal also lies at most 5 kJ for each mole of atoms above its rivals, or, if the compound without additives already lies above its own rivals, at most 5 kJ more than that.", "volume_cubic_angstrom_per_atom": 13.335, "density_g_per_cm3": 9.235, "structure_before_relaxing": {"cell_angstrom": [[5.3913, 0.0, 0.0], [0.0, 4.2319, 0.0], [-2.6956, 0.0, 23.3377]], "symbols": ["Cu", "Cu", "Cu", "Cu", "Cu", "Cu", "Cu", "Cu", "Cu", "Cu", "Cu", "Cu", "Cu", "Cu", "Cu", "Cu", "Cu", "Ni", "Ni", "Ni", "Cu", "Cu", "Cu", "Cu", "Ni", "Ni", "Cu", "Ni", "Cu", "Cu", "Sn", "Sn", "Ga", "Sn", "Sn", "Sn", "Sn", "Ga", "Sn", "Sn"], "fractional_positions": [[0.9691, 0.5, 0.9382], [0.0309, 0.0, 0.0618], [0.8696, 0.5, 0.7392], [0.1304, 0.0, 0.2608], [0.7692, 0.5, 0.5384], [0.2308, 0.0, 0.4616], [0.6692, 0.5, 0.3384], [0.3308, 0.0, 0.6616], [0.5686, 0.5, 0.1372], [0.4314, 0.0, 0.8628], [0.7775, 0.5, 0.032], [0.2225, 0.0, 0.968], [0.7455, 0.0, 0.968], [0.2545, 0.5, 0.032], [0.1693, 0.5, 0.8318], [0.8307, 0.0, 0.1682], [0.3375, 0.0, 0.1682], [0.6625, 0.5, 0.8318], [0.0683, 0.5, 0.6314], [0.9317, 0.0, 0.3686], [0.4369, 0.0, 0.3686], [0.5631, 0.5, 0.6314], [0.968, 0.5, 0.432], [0.032, 0.0, 0.568], [0.536, 0.0, 0.568], [0.464, 0.5, 0.432], [0.8673, 0.5, 0.2324], [0.1327, 0.0, 0.7676], [0.6349, 0.0, 0.7676], [0.3651, 0.5, 0.2324], [0.4662, 0.5, 0.9324], [0.5338, 0.0, 0.0676], [0.3662, 0.5, 0.7324], [0.6338, 0.0, 0.2676], [0.2661, 0.5, 0.5322], [0.7339, 0.0, 0.4678], [0.1663, 0.5, 0.3326], [0.8337, 0.0, 0.6674], [0.0668, 0.5, 0.1336], [0.9332, 0.0, 0.8664]]}, "structure_after_relaxing": {"cell_angstrom": [[5.4146, 0.0, 0.0015], [-0.0, 4.2451, 0.0], [-2.7007, 0.0, 23.205]], "symbols": ["Cu", "Cu", "Cu", "Cu", "Cu", "Cu", "Cu", "Cu", "Cu", "Cu", "Cu", "Cu", "Cu", "Cu", "Cu", "Cu", "Cu", "Ni", "Ni", "Ni", "Cu", "Cu", "Cu", "Cu", "Ni", "Ni", "Cu", "Ni", "Cu", "Cu", "Sn", "Sn", "Ga", "Sn", "Sn", "Sn", "Sn", "Ga", "Sn", "Sn"], "fractional_positions": [[0.96992, 0.5, 0.92859], [0.03432, -0.0, 0.05441], [0.86179, 0.5, 0.73279], [0.13741, 0.0, 0.26626], [0.77918, 0.5, 0.54656], [0.22267, 0.0, 0.46865], [0.66168, 0.5, 0.35095], [0.336, 0.0, 0.66277], [0.57455, 0.5, 0.14103], [0.41668, 0.0, 0.84917], [0.78088, 0.5, 0.02475], [0.22263, 0.0, 0.95928], [0.74858, 0.0, 0.96098], [0.25606, 0.5, 0.02449], [0.16394, 0.5, 0.8221], [0.83732, -0.0, 0.17129], [0.34528, 0.0, 0.17187], [0.65187, 0.5, 0.82265], [0.06886, 0.5, 0.64131], [0.92998, 0.0, 0.37428], [0.42589, -0.0, 0.37478], [0.58057, 0.5, 0.64045], [0.96987, 0.5, 0.44141], [0.03079, -0.0, 0.57376], [0.54554, 0.0, 0.57289], [0.45826, 0.5, 0.44331], [0.87706, 0.5, 0.23355], [0.12825, 0.0, 0.75415], [0.61753, 0.0, 0.75551], [0.36705, 0.5, 0.23601], [0.4703, 0.5, 0.92272], [0.53857, 0.0, 0.06619], [0.35687, 0.5, 0.73126], [0.64529, 0.0, 0.27542], [0.27915, 0.5, 0.54365], [0.72288, 0.0, 0.47214], [0.15695, 0.5, 0.34081], [0.83978, -0.0, 0.66461], [0.07129, 0.5, 0.13042], [0.91853, -0.0, 0.85278]]}, "additives_sites": "One ordered arrangement, the lowest that the learned potential PET-MAD found on relaxing candidates. It also gave the starting volume.", "run_times": ["search of arrangements with the learned potential PET-MAD (40 atoms): 338 s on 16 vCPUs (AMD EPYC).", "r²SCAN relaxation of the cell (40 atoms): 5,992 s on 16 vCPUs (Intel Xeon).", "r²SCAN relaxation of the cell (40 atoms): 1,964 s on 60 vCPUs (Intel Xeon).", "r²SCAN bands in the DFT code (40 atoms): 140 s on 60 vCPUs (AMD EPYC)."]}